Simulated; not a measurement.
{"formula": "Sc2SiS", "space_group": "Cmcm", "property": "surface energy and work function", "of": {"face": "(0 1 0)", "termination": "S, with Sc at 0.30 Å beneath it as cut"}, "method": {"name": "r²SCAN on a slab", "program": "dft", "known_error": "In our r²SCAN tests, work functions were 0.2 eV too low on average and up to 0.7 (37 faces of 16 crystals), and five elements' mean surface energies within 21% of measurement; compounds' are untested."}, "notes": ["The surface stress is rough: in our test on one face of a metal, it went from 0.8 to 1.9 N/m with the mesh and the thickness.", "The cut breaks 14.2 Sc–S (2.66 Å) bonds per nm², for the two new faces together.", "The slab is bare and stoichiometric. A learned potential (PET-OMat) chose its cut and starting positions, from which r²SCAN relaxed it. A reconstruction may have been missed, and no other thickness was tried."], "structure": {"cell": {"a": 3.81, "b": 20.342, "c": 3.697}, "sites": [["Sc", "4c", 0, 0.0663, 0.25], ["Sc", "4c", 0, 0.3228, 0.25], ["Si", "4c", 0, 0.4586, 0.25], ["S", "4c", 0, 0.1918, 0.25]], "relaxed_in": "r²SCAN", "starting_structure": "a calculated one from the Alexandria database", "slab": {"atoms": 16, "thickness_A": 20.3, "surface_cell": {"a": 3.7, "b": 3.81, "gamma": 90.0}}}, "values": {"surface_energy_J_per_m2": 0.55, "work_function_eV": 3.25, "tensile_surface_stress_averaged_over_directions_N_per_m": 2.0, "outer_atoms_move_out_from_slab_middle_A": {"S": 0.08}}, "ground_state": {"method": "r²SCAN", "program": "dft", "energy_above_hull_meV_per_atom": 0, "magnetic_order": "none"}, "run_times": {"this_property": ["The learned potential PET-OMat, first guess at the structure, which DFT may not use (8 atoms): 7 s on 4 vCPUs (Intel Xeon).", "The learned potential PET-OMat, screening and relaxations of candidate slabs, 3 runs (at most 112 atoms): from 25 s (1 face) to 2.1 min (15 faces) on 16 vCPUs (AMD EPYC), summing to 3.2 min.", "r²SCAN relaxation in a fixed cell (16 atoms, 100 k-points, cell with vacuum, 5 steps): 66 s on 4 vCPUs (Intel Xeon Platinum 8488C).", "r²SCAN relaxation in a fixed cell, 2 runs (24 atoms, 40 k-points, cell with vacuum): 28 s (6 steps) and 29 s (5 steps) on 16 vCPUs (AMD EPYC).", "r²SCAN single point, 2 runs: 52 s (16 atoms, 225 k-points, cell with vacuum) and 76 s (8 atoms, 1,575 k-points) on 4 vCPUs (Intel Xeon).", "r²SCAN single point, 4 runs: from 15 s (8 atoms, 1,620 k-points) to 27 s (24 atoms, 90 k-points, cell with vacuum) on 16 vCPUs (AMD EPYC), summing to 81 s.", "Together these used 1.7 vCPU-hours.", "These runs were for 3 cuts of its faces together."]}}